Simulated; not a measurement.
{"formula": "Sr6CaZr(BO3)6", "space_group": "R-3", "property": "pair of antisites", "of": {"defect": "Ca and Sr on each other's sites", "charge": 0}, "method": {"name": "r²SCAN supercell, relaxed in a fixed cell", "program": "dft", "known_error": "It wasn't checked against measurement; in our tests larger cells changed it by up to 0.52 eV, and may change it by more where the two atoms aren't neighbours or leave their sites."}, "notes": ["Two nearby atoms of unlike elements, from among B, Ca, Sr and Zr, were exchanged in a supercell of 128 atoms that repeats every 12.3 Å, and all atoms were relaxed in the fixed cell.", "Only the neutral defect was calculated, though in a crystal with a gap a charged one may cost less.", "The remaining notes are on the crystal's structure and ground state.", "The gap in r²SCAN is typically 20 to 30% too narrow, by our tests."], "values": {"energy_to_exchange_two_nearby_atoms_eV": 0.46}, "structure": {"cell": {"a": 12.298, "c": 9.349}, "sites": [["Sr", "18f", 0.0365, 0.4664, 0.3133], ["Ca", "3a", 0, 0, 0], ["Zr", "3b", 0, 0, 0.5], ["B", "18f", 0.0598, 0.1968, 0.2371], ["O", "18f", 0.006, 0.264, 0.1906], ["O", "18f", 0.0353, 0.8673, 0.1531], ["O", "18f", 0.0449, 0.1601, 0.3819]], "relaxed_in": "r²SCAN", "starting_structure": "a calculated one from the Materials Cloud three-dimensional crystals database, as copied in the data set Massive Atomic Diversity"}, "ground_state": {"method": "r²SCAN", "program": "dft", "energy_above_hull_meV_per_atom": 0, "magnetic_order": "none"}, "notes_on_the_results": {"notes": ["The cheapest pair is Ca–Sr (3.99 Å), whose exchange takes 0.46 eV.", "The mean distance to the atoms that were nearest to each site goes from 2.37 to 2.49 Å with Sr on Ca's site (6 O) and from 2.59 to 2.46 Å with Ca on Sr's site (5 O, which end at 2.31 to 2.74 Å).", "The crystal's gap in r²SCAN is 4.86 eV, and the swap leaves no level deep in it, and no free electrons or holes.", "A learned potential (PET-OMat) gave DFT its first guesses, and found no other low minimum by pushing the atoms around this pair, leaving aside any in which it goes back. Also relaxed: Ca–Zr (4.67 Å), 0.18 eV higher. Further pairs were relaxed only with that potential, which puts Sr–Zr (3.50 Å), B–Zr (3.27 Å), B–Ca (3.09 Å) and 3 more higher, though it can misrank them."]}, "run_times": {"this_property": ["The learned potential PET-OMat, relaxations of a supercell with an antisite pair (128 atoms, 8 defect positions): 5.4 min on 16 vCPUs (AMD EPYC).", "r²SCAN relaxation in a fixed cell, 3 runs (128 atoms, 4 k-points): from 32 s (7 steps) to 42 s (6 steps) on 16 vCPUs (AMD EPYC), summing to 1.9 min.", "r²SCAN single point, 6 runs: from 8 s (32 atoms, 4×4×4 k-mesh) to 69 s (128 atoms, 16 k-points) on 16 vCPUs (AMD EPYC), summing to 4.1 min.", "r²SCAN single point (32 atoms, 16 k-points): 12 s on 4 vCPUs (AMD EPYC).", "Together these used 3.0 vCPU-hours.", "Its runs, timed or not, include those on the perfect crystal."]}}